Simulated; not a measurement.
{"formula": "KTaVO5", "space_group": "C2/c", "property": "magnetic ground state among collinear orders", "method": {"name": "r²SCAN+U (U = 1 eV on V)", "program": "dft", "known_error": "On oxides and halides with a U in our tests, it told rightly whether a magnet has a net moment or is an antiferromagnet in 158 of 184, missed measured ordered moments by 0.3 μB on average, and gave an order to 10 of 11 that really have none. Its competing phases and elements may have used any of our builds. Put on one zero, their energies agreed within 0.13 meV per atom in nine of ten, but about one magnetic run in fifty ended in another state."}, "notes": ["The moments are spins alone, and a site's is that within a sphere whose radius is about 0.4 of its atom's shortest bond.", "The values with spin–orbit coupling rest on a further run, with no atom moved and the spins started along c. All the others leave it out.", "A U can give moments to a compound with one d electron that really has none, as it does the metal SrVO₃, and VO₂, whose ions really pair."], "caution": "Some of these results are doubtful; see the notes after them.", "values": {"magnetic_order": "antiferromagnetic", "kind_of_order_is_decided_in_this_method": true, "net_moment_μB_per_formula_unit": 0.0, "site_moments_μB": {"V": [0.72, -0.72]}, "with_spin_orbit": {"sizes_of_spin_moments_μB": {"V": 0.72}}, "without_it_on_the_same_k_points": {"sizes_of_spin_moments_μB": {"V": 0.72}}, "list_of_orders": [{"order": "the ground state's order (spins opposed in none of the V–V pairs at 4.13 Å and all at 5.11 Å)", "energy_meV_per_magnetic_atom": -1.0}, {"order": "spins opposed in all of the V–V pairs at 4.13 Å and all at 5.11 Å", "energy_meV_per_magnetic_atom": -0.8}, {"order": "spins opposed in half of the V–V pairs at 4.13 Å and none at 5.11 Å", "energy_meV_per_magnetic_atom": -0.7}, {"order": "spins opposed in none of the V–V pairs at 4.13 Å and half at 5.11 Å", "energy_meV_per_magnetic_atom": -0.5}, {"order": "parallel spins", "energy_meV_per_magnetic_atom": 0}]}, "structure": {"cell": {"a": 6.99, "b": 9.425, "c": 7.494, "beta": 114.16}, "sites": [["K", "4e", 0, 0.3277, 0.25], ["Ta", "4a", 0, 0, 0], ["V", "4e", 0, 0.6841, 0.25], ["O", "4e", 0, 0.0561, 0.25], ["O", "8f", 0.0804, 0.1962, 0.6071], ["O", "8f", 0.2, 0.4343, 0.904]], "relaxed_in": "r²SCAN+U (U = 1 eV on V)", "starting_structure": "a calculated one from the Alexandria database"}, "ground_state": {"method": "r²SCAN+U", "program": "dft", "energy_above_hull_meV_per_atom": 67}, "notes_on_the_results": {"notes": ["By their coarse meshes of k-points, the list's energies can be several meV off.", "Spins are parallel out to 4.13 Å, and opposed in all of the V–V pairs at 5.11 Å and in all at 5.87 Å. The spins form alternating (1 0 −1) layers, 3.0 Å apart.", "This is the lowest state found from 12 collinear starts. The list's distances and energies, per V, are from rougher runs with fewer k-points, on the structure relaxed from parallel spins. With the full k-points, and relaxed only where that promised a gain, this state lies 1.0 meV per V below parallel spins. Relaxing this order promised next to no gain, so its structure is the one to which the parallel start relaxed. The list leaves out further states, from −0.5 up.", "The electrons with a U may settle in several states, and this is the lowest that a search found in this cell."]}}